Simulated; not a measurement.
{"formula": "MnAuTe4", "space_group": "P2/m", "property": "magnetic ground state among collinear orders", "method": {"name": "r²SCAN+rVV10", "program": "dft", "known_error": "On metals of V to Ni other than oxides and halides in our tests, it told rightly whether a magnet has a net moment or is an antiferromagnet in 82 of 96, made strong magnets' net moments 14% too large on average, and gave moments to 13 of 22 that have no magnetic order. Its competing phases and elements may have used any of our builds. Put on one zero, their energies agreed within 0.13 meV per atom in nine of ten, but about one magnetic run in fifty ended in another state."}, "notes": ["The moments are spins alone, and a site's is that within a sphere whose radius is about 0.4 of its atom's shortest bond.", "A label such as Te1 counts that element's sites, in the structure's order.", "The values with spin–orbit coupling rest on a further run, with no atom moved and the spins started along c. All the others leave it out.", "The polarisation is averaged over about 0.1 eV.", "Moments that are too large can reverse the polarisation's sign, as they do in iron.", "In our tests, without rVV10, r²SCAN made most magnetic metals' net moments too large, a few by over half. A weak moment can be several times too large, and even a large one may not be real."], "caution": "Some of these results are doubtful; see the notes after them.", "values": {"magnetic_order": "ferromagnetic", "kind_of_order_is_decided_in_this_method": true, "net_moment_μB_per_formula_unit": 4.02, "magnetisation_T": 0.28, "site_moments_μB": {"Mn": 4.08, "Te1": -0.03, "Te2": -0.07}, "spin_polarisation_at_fermi_level_percent": 81, "with_spin_orbit": {"sizes_of_spin_moments_μB": {"Mn": 4.08}, "net_spin_moment_μB_per_formula_unit": 4.02}, "without_it_on_the_same_k_points": {"sizes_of_spin_moments_μB": {"Mn": 4.08}, "net_spin_moment_μB_per_formula_unit": 4.02}, "list_of_orders": [{"order": "parallel spins", "energy_meV_per_magnetic_atom": 0}, {"order": "spins opposed in none of the Mn–Mn pairs at 4.07 Å, none at 5.50 Å and half at 7.43 Å", "energy_meV_per_magnetic_atom": 15.4}, {"order": "spins opposed in all of the Mn–Mn pairs at 4.07 Å, all at 5.50 Å and all at 7.43 Å", "energy_meV_per_magnetic_atom": 33}, {"order": "spins opposed in none of the Mn–Mn pairs at 4.07 Å, none at 5.50 Å and all at 7.43 Å", "energy_meV_per_magnetic_atom": 33}]}, "structure": {"cell": {"a": 5.497, "b": 4.067, "c": 7.427, "beta": 90.36}, "sites": [["Mn", "1a", 0, 0, 0], ["Au", "1f", 0, 0.5, 0.5], ["Te", "2m", 0.2336, 0, 0.3365], ["Te", "2n", 0.3091, 0.5, 0.873]], "relaxed_in": "r²SCAN+rVV10", "starting_structure": "a calculated one, made by putting other elements into a structure from the Materials Project or the Crystallography Open Database and relaxing it with the learned potential PET-OMat"}, "ground_state": {"method": "r²SCAN+rVV10", "program": "dft", "energy_above_hull_meV_per_atom": 13}, "notes_on_the_results": {"notes": ["By their coarse meshes of k-points, the list's energies can be several meV off.", "This is the lowest state found from nine collinear starts. The list's distances and energies, per Mn, are from rougher runs with fewer k-points, on the structure relaxed from parallel spins. With the two compared states relaxed and with the full k-points, the best other state of short period (spins opposed in all of the pairs at 4.07 Å, all at 5.50 Å and all at 7.43 Å) lies 29 meV per Mn higher. An order that turns over less often, as with two layers up and two down, or unevenly, as with one spin in four, lies closer to parallel spins, at +13.5 meV per Mn with the full k-points, but isn't counted as the best other state. The list leaves out further states, from +44 up."]}}